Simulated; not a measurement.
{"formula": "Ca4Se3S", "space_group": "P2/c", "property": "electric field gradients and quadrupole couplings", "method": {"name": "r²SCAN+rVV10", "program": "dft", "known_error": "In our tests on 74 crystals, 83 quadrupole couplings of various elements lay typically 10% from the measured ones, and within 25% four times in five, though small ones can be far off."}, "notes": ["The gradients are for atoms at rest. Vzz is the tensor's principal value of largest size. A coupling is the size of eQVzz/h, for the isotope's tabulated quadrupole moment Q (Stone, IAEA, INDC(NDS)-0833, 2021). A site's number counts its element's sites in the structure's order.", "The remaining notes are on the crystal's structure and ground state.", "The gap in r²SCAN+rVV10 is typically 20 to 30% too narrow, by our tests."], "caution": "Some of these results are doubtful; see the notes after them.", "structure": {"cell": {"a": 7.165, "b": 8.275, "c": 7.164, "beta": 109.47}, "sites": [["Ca", "4g", 0.2518, 0.129, 0.0043], ["Ca", "4g", 0.2572, 0.3789, 0.4986], ["Se", "2e", 0, 0.1258, 0.25], ["Se", "2e", 0, 0.6243, 0.25], ["Se", "2f", 0.5, 0.8742, 0.25], ["S", "2f", 0.5, 0.3762, 0.25]], "relaxed_in": "r²SCAN+rVV10", "starting_structure": "a calculated one from the Alexandria database"}, "values": {"sites": {"Ca1": {"Vzz_1e21_V_per_m2": 0.33, "asymmetry": 0.47, "isotope": "43Ca", "quadrupole_coupling_size_MHz": 0.325, "highest_NQR_line_MHz": 0.068}, "Ca2": {"Vzz_1e21_V_per_m2": -0.31, "asymmetry": 0.47, "isotope": "43Ca", "quadrupole_coupling_size_MHz": 0.302, "highest_NQR_line_MHz": 0.063}, "Se1": {"Vzz_1e21_V_per_m2": -1.03, "asymmetry": 0.26}, "Se2": {"Vzz_1e21_V_per_m2": 1.15, "asymmetry": 0.93}, "Se3": {"Vzz_1e21_V_per_m2": -1.03, "asymmetry": 0.29}, "S": {"Vzz_1e21_V_per_m2": -0.26, "asymmetry": 0.72, "Vzz_axis": "at 41° to its shortest bond (to Ca)", "isotope": "33S", "quadrupole_coupling_size_MHz": 0.44, "highest_NQR_line_MHz": 0.238}}}, "ground_state": {"method": "r²SCAN+rVV10", "program": "dft", "energy_above_hull_meV_per_atom": 6, "magnetic_order": "none"}, "notes_on_the_results": {"notes": ["By Löwdin's projections, S's p orbital along the axis of Vzz holds 1.66 electrons, and the two across it 1.66 each on average. These counts move charge from anions to cations, so they compare only between sites with like neighbours, and to about 0.03 electron. In our tests an imbalance of under 0.2 electron followed the gradient poorly.", "Where the asymmetry is near 1, Vzz's sign and axis say little."]}, "run_times": {"this_property": ["r²SCAN+rVV10 single point with electric field gradients (16 atoms, 120 k-points): 15 s on 16 vCPUs (AMD EPYC).", "r²SCAN+rVV10 single point (16 atoms, 120 k-points): 20 s on 16 vCPUs (AMD EPYC).", "Together these used 9.3 vCPU-minutes."]}}